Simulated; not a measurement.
{"formula": "Ba5SrAs4", "space_group": "Immm", "property": "electric field gradients and quadrupole couplings", "method": {"name": "r²SCAN+rVV10", "program": "dft", "known_error": "In our tests on 74 crystals, 83 quadrupole couplings of various elements lay typically 10% from the measured ones, and within 25% four times in five, though small ones can be far off."}, "notes": ["The gradients are for atoms at rest. Vzz is the tensor's principal value of largest size. A coupling is the size of eQVzz/h, for the isotope's tabulated quadrupole moment Q (Stone, IAEA, INDC(NDS)-0833, 2021). A site's number counts its element's sites in the structure's order."], "caution": "Some of these results are doubtful; see the notes after them.", "values": {"sites": {"Ba1": {"Vzz_1e21_V_per_m2": 31.4, "asymmetry": 0.1, "isotope": "137Ba", "quadrupole_coupling_size_MHz": 179, "highest_NQR_line_MHz": 89.8}, "Ba2": {"Vzz_1e21_V_per_m2": -7.12, "asymmetry": 0.25, "isotope": "137Ba", "quadrupole_coupling_size_MHz": 40.6, "highest_NQR_line_MHz": 20.5}, "Sr": {"Vzz_1e21_V_per_m2": 10.6, "asymmetry": 0.15, "isotope": "87Sr", "quadrupole_coupling_size_MHz": 78.3, "highest_NQR_line_MHz": 13.0}, "As1": {"Vzz_1e21_V_per_m2": 1.58, "asymmetry": 0.3, "Vzz_axis": "along a", "isotope": "75As", "quadrupole_coupling_size_MHz": 11.9, "highest_NQR_line_MHz": 6.05}, "As2": {"Vzz_1e21_V_per_m2": 6.92, "asymmetry": 0.14, "Vzz_axis": "along c", "isotope": "75As", "quadrupole_coupling_size_MHz": 52.1, "highest_NQR_line_MHz": 26.1}}}, "structure": {"cell": {"a": 4.786, "b": 8.962, "c": 19.07}, "sites": [["Ba", "2a", 0, 0, 0], ["Ba", "8l", 0, 0.2269, 0.3344], ["Sr", "2d", 0.5, 0, 0.5], ["As", "4h", 0, 0.2466, 0.5], ["As", "4j", 0.5, 0, 0.2893]], "relaxed_in": "r²SCAN+rVV10", "starting_structure": "a calculated one from the Alexandria database"}, "ground_state": {"method": "r²SCAN+rVV10", "program": "dft", "energy_above_hull_meV_per_atom": 106, "magnetic_order": "none"}, "notes_on_the_results": {"notes": ["By Löwdin's projections, As1's p orbital along the axis of Vzz holds 1.37 electrons, and the two across it 1.36 each on average; As2's p orbital along the axis of Vzz holds 1.34 electrons, and the two across it 1.36 each on average. These counts move charge from anions to cations, so they compare only between sites with like neighbours, and to about 0.03 electron. In our tests an imbalance of under 0.2 electron followed the gradient poorly.", "At Ba1, Ba2 and Sr, a coarser mesh of k-points may change the gradient by up to a quarter, or by 0.04 × 10²¹ V/m² where it is small.", "The remaining notes are on the crystal's structure and ground state.", "The ground state's bands, in r²SCAN+rVV10, touch or overlap only slightly, and that functional can close a real gap."]}, "run_times": {"this_property": ["r²SCAN+rVV10 single point with electric field gradients, 2 runs (10 atoms): 21 s (540 k-points) and 33 s (1,080 k-points) on 16 vCPUs (AMD EPYC).", "r²SCAN+rVV10 single point (10 atoms, 288 k-points): 20 s on 16 vCPUs (AMD EPYC).", "Together these used 20 vCPU-minutes."]}}